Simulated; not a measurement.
{"formula": "BaCa2Au2", "space_group": "I4/mmm", "property": "Bader charges", "method": {"name": "r²SCAN, with Bader's analysis of the density", "program": "our DFT code", "known_error": "In our tests on over 100 crystals, our DFT code's and VASP's mean charges of an element differed by 0.01 e in the median, and by about 0.3 e at most, in perchlorates, where our DFT code's match a calculation with all the electrons."}, "notes": ["A Bader charge is not an oxidation state: in a salt it's usually smaller, and in an alloy it also counts how the atoms share the space.", "Our own script averages the atoms' charges, and gives any maximum of the density on a bond between two like atoms of a non-metal or metalloid to those atoms.", "Electrons between the atoms, as in an electride, count as an atom's unless the density has a maximum there.", "The values leave out spin–orbit coupling."], "values": {"mean_charges_e": {"Ba": 1.21, "Ca": 1.23, "Au": -1.83}, "mean_basin_volumes_Å3": {"Ba": 32.1, "Ca": 16.9, "Au": 45.0}}, "structure": {"cell": {"a": 4.833, "c": 13.344}, "sites": [["Ba", "2a", 0, 0, 0], ["Ca", "4d", 0, 0.5, 0.25], ["Au", "4e", 0, 0, 0.3912]], "relaxed_in": "r²SCAN", "starting_structure": "a calculated one from the Alexandria database"}, "ground_state": {"method": "r²SCAN", "program": "our DFT code", "energy_above_hull_meV_per_atom": 77, "magnetic_order": "none"}, "run_times": {"this_property": ["Our DFT code, r²SCAN single point with Bader charges (5 atoms, 576 k-points): 21 s on 4 vCPUs (Intel Xeon)."]}}